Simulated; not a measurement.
{"formula": "CuCl", "space_group": "F-43m", "property": "a first look at the mean thermal expansion and, from orthorhombic up, each axis's", "method": {"name": "quasi-harmonic phonons in a learned potential, starting from the crystal as relaxed in r²SCAN", "program": "the learned potential PET-MAD", "settings": {"potential": "PET-MAD"}, "run_in": "PET-MAD", "by_quantity": ["bulk modulus: PET-MAD, Reuss's bound at 300 K, on a structure that the potential relaxed and DFT didn't", "Grüneisen parameter, linear thermal expansion: PET-MAD, quasi-harmonic to first order, on a structure that the potential relaxed and DFT didn't, at 300 K", "heat capacity: PET-MAD, quasi-harmonic to first order, at constant pressure, on a structure that the potential relaxed and DFT didn't, at 300 K", "mean linear thermal expansion: PET-MAD, quasi-harmonic to first order, on a structure that the potential relaxed and DFT didn't"], "in_general": "The potential, not DFT, relaxes the crystal, whose phonons are calculated with it pulled and pushed. Grüneisen's relation gives the expansion, at the volume of 0 K. A potential's phonons can change erratically with strain. Which axis expands most is often wrong. The potential gives the forces and stresses. Our own scripts relax the crystal and take its compliance and force constants by finite differences, phonopy interpolates those, and the scripts sum over the modes.", "caveats": ["This first-order formula was chosen here over the full quasi-harmonic one because it matched measured expansions better, and this crystal may have been among those compared."]}, "structure": {"cell": {"a": 5.357}, "sites": [["Cu", "4a", 0, 0, 0], ["Cl", "4c", 0.25, 0.25, 0.25]], "relaxed_in": "r²SCAN", "starting_structure": "a measured one from the Crystallography Open Database"}, "values": {"mean_linear_thermal_expansion_at_300_K_by_a_learned_potential_in_10⁻⁶/K": 15.5, "mean_linear_thermal_expansion_from_300_to_1000_K_by_a_learned_potential_in_10⁻⁶/K": 16.5, "mean_Grüneisen_parameter_at_300_K_by_a_learned_potential": 1.34, "thermal_pressure_coefficient_at_300_K_by_a_learned_potential_in_MPa/K": 2.74, "Reuss_bulk_modulus_at_300_K_by_a_learned_potential_in_GPa": "56.3 (and 61.0 at 0 K without vibrations)", "heat_capacity_at_constant_pressure_at_300_K_by_a_learned_potential_in_J/(K·mol_of_atoms)": 24.2, "thermal_expansion_along_a_at_300_K_by_a_learned_potential_in_10⁻⁶/K": 15.5, "thermal_expansion_along_b_at_300_K_by_a_learned_potential_in_10⁻⁶/K": 15.5, "thermal_expansion_along_c_at_300_K_by_a_learned_potential_in_10⁻⁶/K": 15.5}, "notes_on_the_results": {"notes": ["Thermal expansion, quasi-harmonic to first order, in the learned potential PET-MAD, which learned r²SCAN. The potential itself relaxed the crystal, to 19.15 Å³ per atom, and every value here is for that structure, which DFT didn't relax. The phonons are on a dense mesh, with the crystal pulled and pushed a little. It leaves out electrons, spins, defects, melting and other changes of phase, and any anharmonicity beyond the modes' shift with strain.", "At 300 K the mean linear coefficient is 15.5 × 10⁻⁶/K. The mean coefficient is 8.1 at 100 K, 13.9 at 200 K, 16.1 at 400 K, 16.4 at 500 K, 16.7 at 700 K and 16.8 at 1000 K, and averages 16.5 from 300 to 1000 K. The modes and the stiffness are kept as at 0 K, so a real crystal's coefficient usually rises further when hot.", "At 300 K the coefficient is the mean Grüneisen parameter, 1.34, times the heat capacity, 2.05 J/(K cm³), over three times the bulk modulus, 58.7 GPa by Reuss's bound, all at the volume that zero-point motion gives at 0 K. The first two multiply to the thermal pressure coefficient, by which the pressure rises at fixed volume: 2.74 MPa/K.", "The lower half of the modes, at 59 cm⁻¹ on average and with 86% of their kinetic energy on Cu, have a Grüneisen parameter of 0.20, and add 1.2 × 10⁻⁶/K to the mean coefficient. For the upper half (219 cm⁻¹, 86% on Cl) those are 2.58 and 14.3.", "Zero-point motion changes the static crystal's volume by +0.80%, and warming to 300 K by a further +0.85%. That takes the bulk modulus from the static crystal's 61.0 GPa to 56.3. The heat capacity at 300 K is 23.7 J/(K·mol of atoms) at constant volume, and 24.2 at constant pressure."]}, "run_times": {"this_calculation": ["The learned potential PET-MAD, relaxation (2 atoms): 10 s on 4 vCPUs (AMD EPYC).", "The learned potential PET-MAD, relaxation, and quasi-harmonic phonons in supercells (2-atom unit cell): 44 s on 4 vCPUs (AMD EPYC).", "Together these used 3.6 vCPU-minutes."]}}